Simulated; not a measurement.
{"formula": "Y6GeAs5", "space_group": "C2/m", "property": "optical response and colour of a metal", "method": {"name": "r²SCAN", "program": "dft", "known_error": "In our tests on 21 metals, its reflectance near 633 nm missed the measured one by 4 percentage points in the median, but by 19 to 28 in copper, TiN and AuAl₂, and in an earlier test by 38 in VN."}, "notes": ["The spectrum is that of independent particles, without local fields or spin–orbit coupling. The free electrons' damping isn't calculated, but taken as 0.1 eV. The transitions between bands are smeared by 0.1 eV, and their lifetimes, which would smooth peaks and dips, are left out.", "A reflectance is a flat surface's at normal incidence, and the colour is that of its mirror reflection in daylight. They and ε are means over polarisations. The film is free-standing and has that mean ε, and the sunlight is AM1.5G. The sphere is far smaller than the wavelength, and a value for a range is a mean over photon energy. The dip is the lowest clear local minimum from 390 to 750 nm, and its place is only rough.", "The lowest plasmon is taken as the first energy at which ε₁ rises through zero with an ε₂ under 2, or under 5 if that zero is sharp. The strongest peak of energy loss can lie far higher. Over 8 eV ε₁ often grazes zero, so the plasmon can be many eV wide, and another zero could have counted. Its energy hasn't been tested against measurement."], "values": {"unscreened_plasma_energy_of_free_electrons_eV": 2.81, "least_unscreened_plasma_energy_over_polarisations_eV": 2.76, "polarisation_of_plasmon_and_onset": "none, as they are those of the mean ε", "lowest_plasmon_eV": 16.12, "interband_onset_eV": null, "reflectance_percent": {"450 nm": 31, "550 nm": 31, "633 nm": 33, "650 nm": 33}, "permittivity_at_633_nm": {"ε1": 4.3, "ε2": 8.2}, "dip_in_reflectance": {"wavelength_nm": 500, "reflectance_percent": 30}, "interband_ε2": {"0.5 eV": 26, "0.75 eV": 19, "1 eV": 12, "1.25 eV": 11, "1.5 eV": 10, "2 eV": 7.9, "3 eV": 7.8, "5 eV": 9.2}, "colour_CIELAB": {"L*": 62, "a*": 2, "b*": 1, "C*": 2}, "sunlight_absorbed_by_an_opaque_piece_percent": 62, "daylight_through_a_10_nm_film_percent": 48, "width_of_hyperbolic_range_eV": 0.0, "absorption_of_a_small_sphere_in_water_um2_per_um3": {"400 to 700 nm": 14, "700 to 1350 nm": 9.5}, "mean_interband_ε2_from_800_to_2500_nm": 15}, "structure": {"cell": {"a": 7.145, "b": 12.394, "c": 7.131, "beta": 109.6}, "sites": [["Y", "4i", 0.2512, 0, 0.7494], ["Y", "8j", 0.2494, 0.3325, 0.7503], ["Ge", "2a", 0, 0, 0], ["As", "2d", 0, 0.5, 0.5], ["As", "4g", 0, 0.3336, 0], ["As", "4h", 0, 0.1671, 0.5]], "relaxed_in": "r²SCAN", "starting_structure": "a calculated one from the Alexandria database"}, "ground_state": {"method": "r²SCAN", "program": "dft", "energy_above_hull_meV_per_atom": 49, "magnetic_order": "none"}, "notes_on_the_results": {"notes": ["The free electrons' plasma energy is 2.81 eV (2.9 at 39° from c, 2.8 at 19° from a and 2.8 along b). The mean ε₁ first rises through zero at 0.98 eV, but with an ε₂ of 13 that is too damped to count as a plasmon. The lowest zero that is sharp, or has little loss, is the plasmon at 16.12 eV.", "Up to 8 eV, the mean ε₂ of the transitions between bands has local peaks of 26 at 0.5 eV, 9.3 at 5.2 eV and 7.9 at 7.8 eV. It is already over 1 at 0.3 eV, the lowest energy that is looked at, so no onset is given. A clear window, in which it stays under 1 just above the plasmon, is looked for only where the plasmon lies under 5 eV.", "The absorption of a small sphere of it in water has no strong, clear peak between 0.5 and 5 eV, but rises to 42 μm² per μm³ by 5 eV. The sphere's plasmon needs ε₁ near −3.5 and a small ε₂.", "From 0.87 eV to 1.06 eV, ε₁ is negative for one polarisation and positive for another, and that is the widest of several such stretches. But to count as hyperbolic it has to be larger in size than ε₂ in both, and no such range is 0.05 eV wide. Within that stretch it comes nearest at 0.98 eV, where ε is −2.6 + 12i at 47° from a and 2.8 + 13i at 28° from c."]}, "run_times": {"this_property": ["r²SCAN single point with independent-particle optics (12 atoms, 6×6×6 k-mesh, 191 bands, k·p interpolation between the k-points): 73 s on 16 vCPUs (AMD EPYC)."]}}